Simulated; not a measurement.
{"formula": "CaMgPd4Sn2", "space_group": "R-3m", "property": "Mössbauer parameters", "of": {"nucleus": "119Sn"}, "method": {"name": "r²SCAN", "program": "dft", "known_error": "In our tests its isomer shifts missed 27 measured ones by 0.12 mm/s on average, and its splittings were typically a quarter off, and too large for tin(II)."}, "notes": ["The parameters are for atoms at rest. Velocities are for the γ ray of 23.87 keV. The splitting has the sign of eQVzz, for the excited level's tabulated quadrupole moment Q of −132 mb (Stone, IAEA, INDC(NDS)-0833, 2021).", "The isomer shift is against CaSnO₃ or SnO₂, from the density at the nucleus by a straight line that is fitted to the measured shifts of 27 sites. How well it ranks similar crystals hasn't been tested.", "Spin–orbit coupling is left out, which can move the gradients at and beside Sn. In our tests it moved some heavy elements' by next to nothing, and Bi's in Bi₂Se₃ by over half."], "values": {"sites": {"Sn": {"isomer_shift_mm_per_s": 1.59, "quadrupole_splitting_mm_per_s": -0.61, "Vzz_1e21_V_per_m2": 7.34, "asymmetry": 0, "Vzz_axis": "along c (towards a neighbouring Pd)"}}}, "structure": {"cell": {"a": 4.584, "c": 24.187}, "sites": [["Ca", "3a", 0, 0, 0], ["Mg", "3b", 0, 0, 0.5], ["Pd", "6c", 0, 0, 0.1296], ["Pd", "6c", 0, 0, 0.393], ["Sn", "6c", 0, 0, 0.2459]], "relaxed_in": "r²SCAN", "starting_structure": "a calculated one from the Alexandria database"}, "ground_state": {"method": "r²SCAN", "program": "dft", "energy_above_hull_meV_per_atom": 28, "magnetic_order": "none"}, "notes_on_the_results": {"notes": ["By Löwdin's projections, Sn's valence shell holds 1.41 s and 3.08 p electrons, of which the p orbital along the axis of Vzz holds 1.01 electrons, and the two across it 1.04 each on average. These counts move charge from anions to cations, so they compare only between sites with like neighbours, and to about 0.03 electron. In our tests an imbalance of under 0.2 electron followed the gradient poorly. In a few test crystals an s electron was worth about +3.6 mm/s of shift, and a p electron −0.4."]}, "run_times": {"this_property": ["r²SCAN single point with electric field gradients, 2 runs (8 atoms): 10 s (1,372 k-points) and 14 s (2,916 k-points) on 16 vCPUs (AMD EPYC).", "r²SCAN single point (8 atoms, 722 k-points): 26 s on 4 vCPUs (AMD EPYC).", "Together these used 8.1 vCPU-minutes."]}}